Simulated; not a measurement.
{"formula": "Hf2RuPdSb2", "space_group": "I-42d", "property": "Seebeck coefficient against doping and temperature", "of": {"carriers": "holes"}, "method": {"name": "Boltzmann equation at a constant relaxation time, on r²SCAN's bands with spin–orbit coupling", "program": "The DFT code and BoltzTraP2 26.3.1", "known_error": "In our tests on 18 doped crystals with gaps under 1 eV in r²SCAN, it missed 76 measured coefficients by 24 μV/K in the median, and nine in ten by under 100."}, "notes": ["BoltzTraP2 interpolated the bands from 268 k-points that symmetry leaves distinct, and misses further points near the edges by about 1 meV.", "In an intermetallic compound of a transition metal, HSE06 can make the gap far too wide.", "Each mass is that of one parabolic band with as many holes and the same conductivity or Seebeck coefficient. Those are of the holes alone, and count the undoped crystal's own among them.", "The values without an axis are for grains of all orientations side by side.", "While one sign of carrier conducts, the coefficient depends on how the relaxation time changes with energy, and not on its length. The second set of values has scattering in proportion to the density of states, which in doped crystals missed measurements by more, nearly always falling short, and sometimes had the wrong sign.", "Doping only moves the Fermi level in the static crystal's bands, which is crude at 10²¹ per cm³. Phonon drag and polarons are left out, and whether the crystal can be so doped or so heated isn't calculated."], "caution": "Some of these results are doubtful; see the notes after them.", "structure": {"cell": {"a": 6.305, "c": 12.571}, "sites": [["Hf", "8d", 0.244, 0.25, 0.125], ["Ru", "4a", 0, 0, 0], ["Pd", "4b", 0, 0, 0.5], ["Sb", "8d", 0.7554, 0.25, 0.125]], "relaxed_in": "r²SCAN", "starting_structure": "a calculated one from the Open Quantum Materials Database"}, "values": {"net_doping_per_cm3": [1e+18, 1e+19, 1e+20, 1e+21], "seebeck_coefficient_microvolt_per_K": {"300 K": [567, 370, 185, 64], "600 K": [671, 474, 281, 126], "900 K": [404, 534, 347, 172]}, "seebeck_coefficient_with_scattering_by_density_of_states_microvolt_per_K": {"300 K": [503, 308, 133, -1], "600 K": [595, 399, 206, 40], "900 K": [193, 442, 260, 83]}, "seebeck_coefficient_by_axis_microvolt_per_K": {"a": {"300 K": [569, 372, 186, 66], "600 K": [674, 476, 284, 130], "900 K": [363, 535, 350, 175]}, "c": {"300 K": [565, 368, 184, 60], "600 K": [667, 470, 277, 120], "900 K": [497, 530, 340, 165]}}, "conductivity_over_relaxation_time_1e18_per_ohm_m_s": {"300 K": [0.043, 0.43, 4.3, 37], "600 K": [0.039, 0.39, 3.8, 32], "900 K": [0.06, 0.33, 3.2, 28]}, "conductivity_over_relaxation_time_by_axis_1e18_per_ohm_m_s": {"a": {"300 K": [0.042, 0.42, 4.2, 36], "600 K": [0.039, 0.39, 3.8, 32], "900 K": [0.062, 0.33, 3.2, 28]}, "c": {"300 K": [0.045, 0.45, 4.5, 37], "600 K": [0.04, 0.4, 3.9, 32], "900 K": [0.055, 0.33, 3.2, 27]}}, "undoped_seebeck_coefficient_microvolt_per_K": {"600 K": 156, "900 K": 93}, "undoped_seebeck_coefficient_with_scattering_by_density_of_states_microvolt_per_K": {"600 K": -93, "900 K": -123}, "undoped_seebeck_coefficient_by_axis_microvolt_per_K": {"a": {"600 K": 70, "900 K": 32}, "c": {"600 K": 372, "900 K": 253}}, "undoped_conductivity_over_relaxation_time_1e18_per_ohm_m_s": {"600 K": 0.0014, "900 K": 0.049}, "undoped_conductivity_over_relaxation_time_by_axis_1e18_per_ohm_m_s": {"a": {"600 K": 0.0015, "900 K": 0.053}, "c": {"600 K": 0.0012, "900 K": 0.04}}, "undoped_carriers_of_each_sign_per_cm3": {"600 K": 2e+16, "900 K": 8.1e+17}, "fermi_level_below_the_valence_band_top_eV": {"300 K": [-0.1, -0.04, 0.03, 0.18], "600 K": [-0.27, -0.15, -0.02, 0.15], "900 K": [-0.44, -0.29, -0.1, 0.11]}, "conductivity_mass_in_electron_masses": {"300 K": [0.66, 0.66, 0.66, 0.77], "600 K": [0.72, 0.72, 0.73, 0.87], "900 K": [0.87, 0.87, 0.88, 1.0]}, "seebeck_mass_in_electron_masses": {"300 K": [1.8, 1.8, 1.8, 2.2], "600 K": [2.0, 2.0, 2.0, 2.4], "900 K": [2.3, 2.3, 2.3, 2.5]}, "highest_power_factor_over_relaxation_time_1e10_W_per_m_K2_s": {"300 K": 16, "600 K": 52, "900 K": 82}, "doping_at_that_power_factor_per_cm3": {"300 K": 2e+20, "600 K": 1e+21, "900 K": 1e+21}, "seebeck_coefficient_at_that_power_factor_microvolt_per_K": {"300 K": 128, "600 K": 126, "900 K": 172}, "gap_of_these_bands_eV": 0.92}, "ground_state": {"method": "r²SCAN", "program": "dft", "energy_above_hull_meV_per_atom": 0, "magnetic_order": "none"}, "notes_on_the_results": {"notes": ["The undoped crystal's own electrons and holes change the coefficient by 10 μV/K or more up to 10¹⁸ per cm³ at 900 K, and the second set's often at heavier doping and lower temperature too. Those values hang on the gap, and on giving electrons and holes the same relaxation time. HSE06 gives these bands a gap of 1.12 eV.", "The bands have a gap of 0.92 eV, against a gap of 0.92 eV without spin–orbit coupling.", "Within 0.3 eV of their top, the valence bands have maxima at Γ (one valley, shared by 2 bands), at Γ (one valley, 0.05 eV lower), at the zone-boundary point k = (0.5, 0.5, 0.5) (2 valleys, in one spin–orbit branch, 0.21 eV lower) and at the zone-boundary point k = (0.5, 0.5, 0) (2 valleys, shared by 3 bands of one spin, 0.23 eV lower). Here k is in the reciprocal axes of the conventional cell. Valleys with a barrier of under 15 meV between them count as one. Where the coupling parts the spins, a valley that is named for a point may lie beside it.", "The undoped values hang on the gap, and the coefficient above all on the assumption that electrons and holes have the same relaxation time. At 600 and 900 K the two sets disagree even in its sign, so the bands alone don't settle it. At 600 K they hold only for a perfect crystal, since a real one's defects can outnumber so few carriers. At 300 K the gap is too wide for the sums to give them.", "The highest power factor is sought among the dopings of 10¹⁷ to 10²¹ per cm³ that give the coefficient the carriers' own sign, and leave the Fermi level within 0.5 eV of the gap. At 600 and 900 K it is still rising at one of those limits.", "The remaining notes are on the crystal's structure and ground state.", "Without spin–orbit coupling, a narrow gap in r²SCAN of a compound of Sb, Te, Hg or Tl can be too wide as well as too narrow."]}, "run_times": {"this_property": ["r²SCAN+SOC single point with band energies, 4 runs (12 atoms, 75 k-points): from 20 s (bands at 20 k-points) to 72 s (bands at 152 k-points) on 16 vCPUs (AMD EPYC), summing to 3.1 min.", "BoltzTraP2, band interpolation and Boltzmann transport (12 atoms, 30 bands, 268 irreducible k-points): 17 s on 4 vCPUs (AMD EPYC).", "BoltzTraP2, band interpolation and search for valleys (12 atoms, 30 bands, 268 irreducible k-points): 12 s on 4 vCPUs (AMD EPYC).", "Together these used 51 vCPU-minutes."]}}